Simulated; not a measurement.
{"formula": "Sr2Ca3Ag2", "space_group": "C2/m", "property": "surface energy and work function", "of": {"face": "(2 0 -1)", "termination": "Sr, with Ca at 1.91 Å beneath it as cut"}, "method": {"name": "r²SCAN on a slab", "program": "dft", "known_error": "In our r²SCAN tests, work functions were 0.2 eV too low on average and up to 0.7 (37 faces of 16 crystals), and five elements' mean surface energies within 21% of measurement; compounds' are untested."}, "notes": ["The surface stress is rough: in our test on one face of a metal, it went from 0.8 to 1.9 N/m with the mesh and the thickness.", "The cut breaks 20.1 Sr–Ca (4.05 to 4.09 Å), 10.1 Sr–Ag (4.13 to 4.17 Å), 5.0 Sr–Sr (4.22 Å) and 2.5 Ca–Ca (4.04 Å) bonds per nm², for the two new faces together.", "The slab is bare and stoichiometric. A learned potential (PET-OMat) chose its cut and starting positions, from which r²SCAN relaxed it. A reconstruction may have been missed, and no other thickness was tried."], "structure": {"cell": {"a": 13.303, "b": 4.312, "c": 9.798, "beta": 115.07}, "sites": [["Sr", "4i", 0.3414, 0, 0.1994], ["Ca", "2a", 0, 0, 0], ["Ca", "4i", 0.1244, 0, 0.4332], ["Ag", "4i", 0.3401, 0, 0.7732]], "relaxed_in": "r²SCAN", "starting_structure": "a calculated one from the Alexandria database", "slab": {"atoms": 21, "thickness_A": 19.2, "surface_cell": {"a": 4.31, "b": 9.47, "gamma": 76.8}}}, "values": {"surface_energy_J_per_m2": 0.49, "work_function_eV": 2.53, "tensile_surface_stress_averaged_over_directions_N_per_m": 0.3, "outer_atoms_move_out_from_slab_middle_A": {"Sr": -0.23}}, "ground_state": {"method": "r²SCAN", "program": "dft", "energy_above_hull_meV_per_atom": 18, "magnetic_order": "none"}, "notes_on_the_results": {"notes": ["Another cut of this face gives 0.49 J/m², as the mean of its two sides."]}, "run_times": {"this_property": ["The learned potential PET-OMat, first guess at the structure, which DFT may not use (7 atoms): 10 s on 4 vCPUs (AMD EPYC).", "The learned potential PET-OMat, screening and relaxations of candidate slabs, 3 runs (at most 112 atoms): from 20 s (1 face) to 2.5 min (14 faces) on 16 vCPUs (AMD EPYC), summing to 3.7 min.", "r²SCAN relaxation in a fixed cell, 6 runs (cell with vacuum): from 31 s (28 atoms, 27 k-points, 4 steps) to 64 s (42 atoms, 18 k-points, 4 steps) on 16 vCPUs, summing to 4.9 min.", "r²SCAN single point, 11 runs: from 18 s (7 atoms, 858 k-points) to 99 s (21 atoms, 78 k-points, cell with vacuum) on 16 vCPUs, summing to 10 min.", "Together these used 5.1 vCPU-hours.", "These runs were for 6 cuts of its faces together."]}}